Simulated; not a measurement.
{"formula": "MgCo2Mn2O8", "space_group": "Imm2", "property": "magnetic ground state among collinear orders", "method": {"name": "r²SCAN+U (U = 2.3 eV on Co and 1.7 eV on Mn)", "program": "dft", "known_error": "On oxides and halides with a U in our tests, it told rightly whether a magnet has a net moment or is an antiferromagnet in 158 of 184, missed measured ordered moments by 0.3 μB on average, and gave an order to 10 of 11 that really have none. Its competing phases and elements may have used any of our builds. Put on one zero, their energies agreed within 0.13 meV per atom in nine of ten, but about one magnetic run in fifty ended in another state."}, "notes": ["The moments are spins alone, and a site's is that within a sphere whose radius is about 0.4 of its atom's shortest bond.", "A label such as O1 counts that element's sites, in the structure's order.", "In our tests on oxides, the gap in r²SCAN with a U missed measured ones by 0.5 eV on average, and was about as often too wide as too narrow."], "caution": "Some of these results are doubtful; see the notes after them.", "structure": {"cell": {"a": 5.72, "b": 5.749, "c": 8.046}, "sites": [["Mg", "2a", 0, 0, 0], ["Co", "4c", 0.2471, 0, 0.3799], ["Mn", "4d", 0, 0.2448, 0.6246], ["O", "4c", 0.219, 0, 0.6161], ["O", "4c", 0.2774, 0, 0.1394], ["O", "4d", 0, 0.219, 0.3942], ["O", "4d", 0, 0.2783, 0.8641]], "relaxed_in": "r²SCAN+U (U = 2.3 eV on Co and 1.7 eV on Mn)", "starting_structure": "a calculated one from the Materials Project"}, "values": {"magnetic_order": "antiferromagnetic", "kind_of_order_is_decided_in_this_method": true, "net_moment_μB_per_formula_unit": 0.0, "site_moments_μB": {"Mn": [2.65, -2.65], "O1": [0.05, -0.05], "O3": [0.03, -0.03]}, "list_of_orders": [{"order": "the ground state's order (spins opposed in none of the Mn–Mn pairs at 2.81 Å, none at 2.93 Å, all at 4.94 Å, 4/5 at 5.71 Å and none at 5.75 Å)", "energy_meV_per_magnetic_atom": -1.2}, {"order": "spins opposed in none of the Mn–Mn pairs at 2.81 Å, none at 2.93 Å, half at 4.94 Å, 3/5 at 5.71 Å and none at 5.75 Å", "energy_meV_per_magnetic_atom": -0.5}, {"order": "parallel spins", "energy_meV_per_magnetic_atom": 0}, {"order": "spins opposed in none of the Mn–Mn pairs at 2.81 Å, all at 2.93 Å, half at 4.94 Å, 3/5 at 5.71 Å and all at 5.75 Å", "energy_meV_per_magnetic_atom": 0.4}, {"order": "spins opposed in all of the Mn–Mn pairs at 2.81 Å, none at 2.93 Å, half at 4.94 Å, 3/5 at 5.71 Å and all at 5.75 Å", "energy_meV_per_magnetic_atom": 4.6}]}, "ground_state": {"method": "r²SCAN+U", "program": "dft", "energy_above_hull_meV_per_atom": 31}, "notes_on_the_results": {"notes": ["By their coarse meshes of k-points, the list's energies can be several meV off.", "Learned potentials relaxed some other structures of this formula and put them higher, and DFT didn't calculate them, so one may still be lower.", "Spins are parallel out to 2.93 Å, and opposed in all of the Mn–Mn pairs at 4.94 Å and in 4/5 at 5.71 Å. The spins form alternating (001) layers, 4.0 Å apart.", "This is the lowest state found from 16 collinear starts. The list's distances and energies, per Mn, are from rougher runs with fewer k-points, on the structure relaxed from parallel spins. With the two compared states relaxed and with the full k-points, this state lies 1.2 meV per Mn below parallel spins. The list leaves out further states, from +0.4 up.", "A run that starts from free atoms' orbitals, with high parallel spins, ends instead in another insulating state. That lies 174 meV per atom above the lowest state that a search of the orbitals finds, with both on a starting guess that a learned potential had relaxed and DFT hadn't."]}}